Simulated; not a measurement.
{"formula": "CsK2Bi", "space_group": "Fm-3m", "property": "band gap", "method": {"name": "HSE06, without phonons or spin–orbit coupling, but for the values that name the coupling", "program": "dft", "known_error": "In our tests on 56 compounds of Tl, Pb or Bi, HSE06 without spin–orbit coupling missed the measured gap by 0.5 eV on average, and was usually too wide."}, "notes": ["The change that spin–orbit coupling makes to the gap is from HSE06 made self-consistent with it.", "The gap with the coupling is the one to compare with measurement.", "In our tests on 16 gaps under 4 eV, HSE06 with the coupling was 0.2 eV narrower than measured on average, and it can be 1 eV narrower in an ionic crystal.", "The remaining notes are on the crystal's structure and ground state.", "The ground state's two gaps alone don't show whether spin–orbit coupling has inverted the bands."], "caution": "Some of these results are doubtful; see the notes after them.", "structure": {"cell": {"a": 8.688}, "sites": [["Cs", "4a", 0, 0, 0], ["K", "8c", 0.25, 0.25, 0.25], ["Bi", "4b", 0.5, 0.5, 0.5]], "relaxed_in": "r²SCAN+rVV10", "starting_structure": "a calculated one from the Open Quantum Materials Database"}, "values": {"band_gap_eV": 1.07, "gap_type": "direct", "valence_top_at": "Γ", "conduction_bottom_at": "Γ", "least_direct_gap_eV": 1.07, "band_gap_with_spin_orbit_eV": 0.57, "least_direct_gap_with_spin_orbit_eV": 0.57}, "ground_state": {"method": "r²SCAN+rVV10", "program": "dft", "energy_above_hull_meV_per_atom": 0, "band_gap_eV": 1.06, "band_gap_with_spin_orbit_eV": 0.64, "magnetic_order": "none"}, "notes_on_the_results": {"notes": ["In so narrow a gap the coupling may have inverted the bands, which this calculation doesn't check."]}, "run_times": {"this_property": ["HSE06 single point with band energies (4 atoms, 5×5×5 k-mesh, bands at 3 k-points): 11 s on 16 vCPUs (AMD EPYC).", "HSE06+SOC single point (4 atoms, 5×5×5 k-mesh): 45 s on 16 vCPUs (AMD EPYC).", "Together these used 15 vCPU-minutes."]}}